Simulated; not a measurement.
{"formula": "Ti2TaMo2", "space_group": "R-3m", "property": "magnetic ground state among collinear orders", "method": {"name": "r²SCAN", "program": "dft", "known_error": "On metals with no moment on V to Ni or in an f shell in our tests, it told rightly whether a magnet has a net moment or is an antiferromagnet in 4 of 7, gave moments to 7 of 18 that have no magnetic order, and made weak magnets' moments several times too large. Its competing phases and elements may have used one too. Put on one zero, their energies agreed within 0.13 meV per atom in nine of ten, but about one magnetic run in fifty ended in another state."}, "notes": ["The moments are spins alone, and a site's is that within a sphere whose radius is about 0.4 of its atom's shortest bond.", "The values leave out spin–orbit coupling."], "caution": "Some of these results are doubtful; see the notes after them.", "structure": {"cell": {"a": 4.505, "c": 14.006}, "sites": [["Ti", "6c", 0, 0, 0.2107], ["Ta", "3a", 0, 0, 0], ["Mo", "6c", 0, 0, 0.407]], "relaxed_in": "r²SCAN", "starting_structure": "a calculated one from the Alexandria database"}, "values": {"magnetic_order": "ferromagnetic", "kind_of_order_is_decided_in_this_method": false, "net_moment_μB_per_formula_unit": 0.25, "magnetisation_T": 0.035, "site_moments_μB": {"Ti": 0.1}, "spin_polarisation_at_fermi_level_percent": -3, "list_of_orders": [{"order": "parallel spins", "energy_meV_per_magnetic_atom": -1.3}, {"order": "no moments", "energy_meV_per_magnetic_atom": 0}]}, "ground_state": {"method": "r²SCAN", "program": "dft", "energy_above_hull_meV_per_atom": 0}, "notes_on_the_results": {"notes": ["By their coarse meshes of k-points, the list's energies can be several meV off.", "The polarisation is averaged over about 0.1 eV, and is negative since it favours the minority spin.", "The magnetic order is undecided, since the lowest states are too close to rank with confidence. The values are for one of them. DFT often gives a metal weak moments that the real one lacks, so this one's may not be real.", "This is the lowest state found from nine collinear starts. The list's distances and energies, per Ti, are from rougher runs with fewer k-points, on the structure relaxed from parallel spins. With the full k-points, and relaxed only where that promised a gain, the best other state lies 0.4 meV per Ti higher.", "Its states at the Fermi level have no value with spin–orbit coupling, since the ground state and the further runs with it and without it don't all have the same net moment, which may or may not be the coupling's doing."]}}